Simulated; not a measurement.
{"formula": "NaTlBr4", "space_group": "Cmcm", "property": "band gap", "method": {"name": "HSE06, without phonons or spin–orbit coupling, but for the values that name the coupling", "program": "dft", "known_error": "In our tests on 150 semiconductors to which it gave 1 to 4 eV, HSE06 missed the measured gap by 0.3 eV on average, and was up to about 1 eV too narrow in ionic ones."}, "notes": ["The change that spin–orbit coupling makes to the gap is from HSE06 made self-consistent with it.", "In our tests on 16 gaps under 4 eV, HSE06 with the coupling was 0.2 eV narrower than measured on average, and it can be 1 eV narrower in an ionic crystal."], "structure": {"cell": {"a": 7.995, "b": 11.542, "c": 8.49}, "sites": [["Na", "4a", 0, 0, 0], ["Tl", "4c", 0, 0.358, 0.25], ["Br", "8f", 0, 0.2517, 0.5153], ["Br", "8g", 0.249, 0.0068, 0.25]], "relaxed_in": "r²SCAN+rVV10", "starting_structure": "a calculated one from the Alexandria database"}, "values": {"band_gap_eV": 2.65, "gap_type": "direct", "valence_top_at": "Γ", "conduction_bottom_at": "Γ", "least_direct_gap_eV": 2.65, "band_gap_with_spin_orbit_eV": 2.54, "least_direct_gap_with_spin_orbit_eV": 2.54}, "ground_state": {"method": "r²SCAN+rVV10", "program": "dft", "energy_above_hull_meV_per_atom": 25, "band_gap_eV": 1.89, "band_gap_with_spin_orbit_eV": 1.81, "magnetic_order": "none"}, "notes_on_the_results": {"notes": ["The remaining notes are on the crystal's structure and ground state.", "The crystal's relaxation began in space group C222_1 with 12 atoms in the primitive cell, and ended within 0.03 Å of the higher symmetry of space group Cmcm.", "Another structure of this formula, one built by analogy with a form of NaInBr₄, in space group P2_12_12_1, lies 10 meV per atom below the crystal."]}, "run_times": {"this_property": ["HSE06 single point with band energies (12 atoms, 36 k-points, bands at 3 k-points): 39 s on 16 vCPUs (Intel Xeon).", "HSE06 single point (12 atoms, 16 k-points): 13 s on 16 vCPUs (Intel Xeon).", "HSE06+SOC single point (12 atoms, 16 k-points): 1.9 min on 16 vCPUs (Intel Xeon).", "Together these used 45 vCPU-minutes."]}}